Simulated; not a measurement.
{"formula": "MgCd3Te4", "space_group": "Amm2", "property": "point defect", "of": {"defect": "Mg on Cd's site", "site": ["Cd", "4e", 0.5, 0.2488, 0.249]}, "method": {"name": "r²SCAN+rVV10 supercell at one k-point, searched from several starting structures in PBEsol, corrected for its size, and set against HSE06's band edges", "program": "VASP 6.6.1, with our DFT code for the band edges and the permittivity, and pydefect 0.10.1 for the correction", "known_error": "This sort of defect wasn't checked systematically, but donors' levels deeper than 0.1 eV were 0.4 eV from measured ones on average, and anion vacancies' 0.6 eV; formation energies were 0.5 eV off for Schottky and Frenkel pairs, nearly all in halides, and a like calculation of neutral oxygen vacancies was 0.8 eV off."}, "notes": ["An electron that might trap itself beside it wasn't sought. Places off the site weren't searched at a charge of 0, and so small an ion may lie lower at one. Only the nearest neighbours are listed, so longer bonds may be left out.", "The remaining notes are on the crystal's structure and ground state.", "The gap in r²SCAN+rVV10 is typically 20 to 30% too narrow, by our tests.", "With spin–orbit coupling a gap in r²SCAN+rVV10 is usually too narrow, so it needn't be nearer the real one than the gap without."], "caution": "Some of these results are doubtful; see the notes after them.", "values": {"host_band_gap_eV": 1.92, "stable_charges": [0], "transition_levels": [], "formation_energy_with_fermi_level_at_valence_band_top_eV": {"0": 0.0}, "formation_energy_with_fermi_level_in_mid_gap_eV": 0.0, "growth_for_these_energies": {"favours_the_defect": "most", "chemical_potentials_from_elements_at_0_K_eV": {"Mg": -1.02, "Cd": 0.0}, "in_equilibrium_with": ["solid MgTe from the Materials Project"]}}, "structure": {"cell": {"a": 4.596, "b": 9.184, "c": 12.992}, "sites": [["Mg", "2a", 0, 0, 0], ["Cd", "2a", 0, 0, 0.498], ["Cd", "4e", 0.5, 0.2488, 0.249], ["Te", "2b", 0.5, 0, 0.1212], ["Te", "2b", 0.5, 0, 0.6239], ["Te", "4d", 0, 0.247, 0.8752]], "relaxed_in": "r²SCAN+rVV10", "starting_structure": "a calculated one, made by putting other elements into a structure from the Materials Project or the Crystallography Open Database and relaxing it with the learned potential PET-OMat"}, "ground_state": {"method": "r²SCAN+rVV10", "program": "our DFT code", "energy_above_hull_meV_per_atom": 2, "magnetic_order": "none"}, "notes_on_the_results": {"notes": ["Charges from +2 to −2 were calculated, in a supercell of 48 atoms whose images lie 12.2 Å apart. There, at one mean-value k-point, away from Γ, VASP relaxed 15 defect structures with PBEsol, and then, with r²SCAN+rVV10, the best at each charge that the defect held. A relaxation stops, often at its first step in the second functional, once it is predicted to gain under 4 meV more in the first or 8 meV in the second, and that gain is counted. One that runs out of steps may have up to 50 meV left. The size correction (after Kumagai and Oba) uses a static permittivity of 9.5. Of two sites it is on the one that is lowest at a charge of 0, by 0.01 eV in PBEsol. Its other charges were started only there, and on another site its levels may differ.", "Aligned by the mean electrostatic potential, HSE06's valence-band top lies 0.23 eV below r²SCAN+rVV10's, and its conduction-band bottom 0.16 eV above r²SCAN+rVV10's, whose gap is 1.52 eV with the supercell's settings. These values leave out spin–orbit coupling, which narrows the ground state's gap by 0.25 eV. Unless it is said below, a deep level stays put while those edges move, so its depth changes by that edge's shift.", "The defect is neutral at every Fermi level, with no level in the gap.", "At a charge of 0, it has 4 Te at 2.80 Å, where Cd had 4 Te at 2.82 Å.", "These energies put the crystal 2 meV per atom above its competing phases of other formulas, which is within the functional's error, so it is taken as level with them, which narrows the chemical potentials' range or fixes them.", "With the Fermi level at the valence-band top, the formation energy is 1.08 eV at a charge of +2. By these runs that charge is never stable, and in a larger cell the defect may not keep it."]}, "run_times": {"this_property": ["Our DFT code, r²SCAN single point, 2 runs (8 atoms): 6 s (32 k-points) and 13 s (128 k-points) on 4 vCPUs (AMD EPYC).", "Our DFT code, r²SCAN single point with band energies, 3 runs (8 atoms): from 6 s (32 k-points, bands at 10 k-points) to 23 s (32 k-points, bands at 63 k-points) on 4 vCPUs, summing to 42 s.", "Our DFT code, HSE06 single point with band energies (8 atoms, 45 k-points, bands at 1 k-point): 48 s on 16 vCPUs (AMD EPYC).", "Our DFT code, r²SCAN DFPT Γ-point phonons, permittivity and Born charges with their ground state (8 atoms, 54 k-points, 250-point k-mesh for the density and further k-points of its own for the field's response): 3.9 min on 4 vCPUs (AMD EPYC 9R45).", "pydefect, finite-size charge corrections, 13 runs: 2 s each on 4 vCPUs, summing to 26 s.", "Its runs, timed or not, include those on the perfect crystal, and any on an element, but not those behind its hull of competing phases."]}}